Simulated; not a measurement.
{"material": "amorphous SiO₂/largely crystalline HfO₂ with an oxide layer of Th, at 3.6×10¹⁴ cations/cm²", "family": "thinner and thicker dipole layers between amorphous silica and largely crystalline hafnia", "design": {"dopant": "Th", "codopant": null, "share": 50, "cations": 4}, "added_cations_1e14_per_cm2": {"Th": 3.63}, "method": "Learned potentials made this structure. NEP89 quenched the two films, and PET-MAD relaxed them, and then, with every mass set to 25 u, melted the middle of the stack at 5000 K, held it at 3200 K for 4.5 ps, cooled it to 1400 K in 9 ps and then to 100 K, and relaxed it. r²SCAN at 500 eV (PAW, Γ point, dipole correction) then relaxed it for up to 12 steps, towards 0.12 eV/Å. Atoms tagged 0 stayed where the potentials put them, and those tagged 2 moved as one body. The undoped stacks' and crystalline oxides' values were calculated beforehand in the DFT code, with the same PAW files. A threshold shift is the vacuum step of a blank, which is the same stack with a layer of HfO₂, less this stack's. The blank's layer has as many cations as this one. What HSE06 adds to the blank is taken from a blank with eight. No cell was tested for whether bonds still join the silica to the hafnia.", "check_against_measurements": "At this dose the method failed its check. With La, Al and Y, mean shifts from the blank were 0.165 V off, where predicting no shift gives 0.166, though the three came out in the measured order. From the stack with no layer, which wasn't the check's zero, they were 0.05 V off. The measured values were interpolated or scaled from other doses, and the other elements and quantities are unchecked at this one. No measured shift was compared for Th.", "limits": "There is no silicon channel, gate metal or fixed charge, and the layer was put at the interface by hand. The potentials have no explicit long-range electrostatics. PET-MAD's energies favour large dipoles more than r²SCAN's do, so it probably exaggerates differences between layers. The slab's free faces can set its gap. The melt's height is fixed by an assumed volume for each oxide, which the added thickness mostly repeats.", "note": "This is one small glass. Its step scatters from glass to glass by 0.6 to 1.2 V, depending on the layer, so only the mean of many is a prediction. A state's shares are as the DFT code divides it among the atoms, and another division would give other shares.", "zero_of_the_shifts": "The blank only adds HfO₂ to HfO₂, which should shift nothing, yet its vacuum step lies 0.21 ± 0.05 V from that of the stack with no layer, for an unknown cause. So the zero of these shifts is unsure by about that much, and those from the blank were mostly more negative than the measured ones.", "threshold_shift_of_all_cells_V": {"mean": -0.391, "standard_error": 0.071, "cells": 128, "mean_from_the_stack_with_no_layer": -0.178}, "r2SCAN": {"vacuum_step_hafnia_less_silica_eV": -0.282, "slab_gap_eV": 4.025, "highest_filled_state_shares": {"Si": 0.0, "O": 0.95, "Hf": 0.04, "Th": 0.0}, "lowest_empty_state_shares": {"Si": 0.39, "O": 0.58, "Hf": 0.0, "Th": 0.02}, "threshold_shift_V": -0.385, "largest_force_left_eV_per_angstrom": 0.104, "dopants": {"Th": {"effective_coordination_number": 5.39, "oxygen_bond_angstrom": 2.337, "share_of_its_oxygens_on_Si": 0.7, "share_of_its_oxygens_on_Hf": 0.48}}, "Si_O_Si_bridges": 39, "oxygens_on_one_Si": 17, "O_O_bonds": 0}, "structure_from_the_learned_potentials": {"cell_angstrom": [10.5, 10.5, 28.0], "elements": "Si O Si O O O O O O Si O O Si O O O Si O O O Si O O O Si O O O O O Si O Si Si Si Si Si Si O O O O O Si Si O O O Si O O Si O Si Si O O Si O Si O O O O Si O O O O O Si O O O O Hf O O O O Hf O O Hf O Hf Hf O O O O O Hf O Hf O Hf O Hf Hf Hf O Hf O Hf O Hf O Hf O O Hf O O Hf O Hf O O O O O O Hf Hf Hf Hf O O O O Hf O O O O O O O O O Hf O O O O O O O Th Th O Th Th O O", "tags": "110101100111101110000000111110101111000111001001001010011001101110010001122221121222121211112112111212122211222112112211121112211222222211112212111111111111", "positions_angstrom": [[0.872, 1.884, 13.902], [9.844, 0.101, 11.419], [9.562, 9.841, 6.492], [0.314, 8.13, 11.926], [8.583, 8.67, 5.884], [4.033, 6.814, 19.08], [2.244, 1.073, 14.08], [3.155, 3.699, 8.047], [9.185, 4.072, 5.787], [3.588, 5.623, 11.449], [4.267, 0.286, 15.712], [1.236, 9.452, 9.886], [7.896, 7.728, 9.64], [2.905, 9.26, 7.78], [3.859, 7.044, 12.079], [6.028, 3.065, 10.214], [2.729, 9.352, 9.377], [1.441, 1.63, 7.483], [7.373, 2.01, 5.967], [2.531, 6.176, 7.497], [7.741, 3.559, 6.418], [5.068, 5.57, 7.777], [2.299, 7.861, 5.556], [6.284, 1.317, 8.238], [3.444, 0.045, 14.304], [1.438, 3.043, 9.836], [8.524, 6.204, 9.844], [5.847, 6.714, 16.731], [7.204, 10.423, 11.933], [8.574, 0.166, 7.509], [10.191, 7.361, 13.239], [7.752, 3.458, 8.074], [5.883, 6.414, 15.076], [7.09, 2.399, 9.176], [6.091, 3.708, 11.706], [8.406, 0.929, 11.552], [7.122, 0.737, 6.982], [2.515, 6.272, 5.88], [0.587, 4.054, 7.503], [4.795, 4.624, 11.848], [6.225, 2.857, 13.069], [3.426, 5.697, 9.843], [2.121, 0.061, 5.579], [1.067, 1.28, 5.914], [8.847, 5.424, 11.201], [4.037, 5.784, 5.403], [10.129, 0.573, 5.58], [3.946, 9.423, 10.309], [3.575, 5.255, 8.331], [0.416, 9.106, 7.004], [7.538, 4.562, 11.707], [7.108, 8.424, 6.583], [10.135, 4.447, 11.103], [5.492, 5.781, 6.216], [1.964, 9.177, 6.454], [9.112, 6.268, 12.577], [0.747, 6.458, 14.076], [1.657, 3.068, 8.219], [7.347, 8.009, 8.142], [1.074, 3.689, 11.289], [9.374, 8.432, 14.109], [6.373, 9.893, 6.424], [4.275, 5.994, 14.929], [2.2, 4.761, 11.918], [10.368, 9.216, 10.809], [0.985, 2.749, 5.205], [1.237, 5.369, 5.331], [8.209, 1.674, 10.082], [6.233, 7.219, 5.95], [6.572, 4.59, 5.89], [0.334, 4.105, 5.902], [9.223, 8.653, 9.825], [0.722, 6.816, 19.138], [2.342, 8.17, 20.975], [0.579, 3.237, 22.79], [4.091, 7.056, 21.261], [5.836, 5.65, 20.776], [2.199, 1.557, 17.195], [2.196, 6.672, 16.858], [7.595, 0.43, 22.727], [7.739, 2.715, 17.417], [4.087, 3.241, 22.788], [0.585, 0.428, 22.732], [4.084, 1.806, 21.263], [7.291, 4.401, 18.373], [0.591, 7.054, 21.268], [9.249, 5.48, 18.539], [7.582, 3.24, 22.786], [4.0, 1.543, 19.122], [9.653, 6.636, 17.065], [9.353, 1.423, 17.133], [8.677, 2.144, 12.61], [9.333, 4.389, 22.363], [7.014, 5.378, 14.628], [5.852, 0.286, 18.714], [2.329, 0.393, 20.778], [9.256, 0.038, 18.653], [3.174, 8.967, 14.279], [5.742, 1.61, 14.758], [2.333, 4.388, 22.363], [2.29, 0.124, 18.629], [5.834, 2.921, 20.968], [2.391, 5.483, 18.609], [4.083, 5.68, 22.729], [0.581, 1.803, 21.261], [4.097, 8.489, 22.79], [0.526, 8.014, 17.503], [2.064, 9.313, 17.003], [5.836, 4.39, 22.357], [7.59, 8.489, 22.788], [5.841, 8.173, 20.966], [8.971, 10.073, 15.136], [0.592, 4.314, 18.847], [9.334, 5.649, 20.782], [3.916, 2.696, 17.28], [5.916, 7.859, 14.327], [9.344, 9.642, 22.359], [9.344, 8.171, 20.974], [4.261, 9.614, 18.322], [9.597, 9.366, 16.873], [7.438, 9.675, 18.506], [0.595, 8.486, 22.795], [5.842, 1.76, 17.212], [5.862, 5.86, 18.627], [0.53, 2.819, 17.489], [7.586, 1.805, 21.257], [5.844, 9.638, 22.358], [7.614, 6.758, 19.174], [7.38, 2.738, 15.422], [5.838, 0.397, 20.776], [7.582, 5.682, 22.735], [7.59, 7.056, 21.262], [4.087, 0.43, 22.731], [2.332, 2.917, 20.978], [9.339, 0.396, 20.771], [2.327, 5.645, 20.78], [7.65, 1.625, 19.154], [4.297, 4.383, 18.347], [4.304, 3.03, 15.355], [9.358, 3.956, 17.007], [0.585, 5.678, 22.74], [2.342, 9.639, 22.363], [2.212, 4.075, 16.96], [9.333, 2.924, 20.97], [6.744, 7.883, 10.735], [7.115, 0.127, 15.057], [0.699, 3.226, 14.849], [0.944, 2.509, 12.378], [4.668, 0.435, 13.272], [8.454, 3.848, 13.96], [5.449, 8.854, 12.25], [0.519, 9.485, 18.983], [3.966, 8.373, 16.389], [2.311, 5.088, 14.912], [10.202, 0.878, 14.34], [0.557, 1.551, 19.115]]}, "structure_after_r2SCAN": {"cell_angstrom": [10.5, 10.5, 28.0], "elements": "Si O Si O O O O O O Si O O Si O O O Si O O O Si O O O Si O O O O O Si O Si Si Si Si Si Si O O O O O Si Si O O O Si O O Si O Si Si O O Si O Si O O O O Si O O O O O Si O O O O Hf O O O O Hf O O Hf O Hf Hf O O O O O Hf O Hf O Hf O Hf Hf Hf O Hf O Hf O Hf O Hf O O Hf O O Hf O Hf O O O O O O Hf Hf Hf Hf O O O O Hf O O O O O O O O O Hf O O O O O O O Th Th O Th Th O O", "tags": "110101100111101110000000111110101111000111001001001010011001101110010001122221121222121211112112111212122211222112112211121112211222222211112212111111111111", "positions_angstrom": [[0.647, 1.852, 13.732], [9.865, 0.275, 11.325], [9.562, 9.841, 6.492], [0.264, 8.237, 11.886], [8.583, 8.67, 5.884], [3.764, 6.832, 18.729], [2.092, 1.168, 13.796], [3.155, 3.699, 8.047], [9.185, 4.072, 5.787], [3.599, 5.768, 11.39], [4.045, 0.422, 15.46], [1.231, 9.556, 9.872], [7.909, 7.79, 9.631], [2.905, 9.26, 7.78], [3.772, 7.24, 11.908], [5.889, 3.214, 10.038], [2.718, 9.47, 9.362], [1.441, 1.63, 7.483], [7.373, 2.01, 5.967], [2.531, 6.176, 7.497], [7.741, 3.559, 6.418], [5.068, 5.57, 7.777], [2.299, 7.861, 5.556], [6.284, 1.317, 8.238], [3.268, 0.13, 14.049], [1.466, 3.04, 9.828], [8.51, 6.26, 9.718], [5.606, 6.73, 16.46], [7.317, 10.486, 12.067], [8.574, 0.166, 7.509], [10.087, 7.367, 13.1], [7.752, 3.458, 8.074], [5.708, 6.517, 14.815], [7.019, 2.453, 9.162], [6.056, 3.813, 11.547], [8.418, 1.072, 11.621], [7.122, 0.737, 6.982], [2.515, 6.272, 5.88], [0.587, 4.054, 7.503], [4.899, 4.898, 11.756], [6.036, 2.812, 12.773], [3.361, 5.744, 9.804], [2.121, 0.061, 5.579], [1.067, 1.28, 5.914], [8.824, 5.434, 11.042], [4.037, 5.784, 5.403], [10.129, 0.573, 5.58], [3.96, 9.651, 10.241], [3.575, 5.255, 8.331], [0.416, 9.106, 7.004], [7.569, 4.518, 11.539], [7.108, 8.424, 6.583], [10.204, 4.602, 10.89], [5.492, 5.781, 6.216], [1.964, 9.177, 6.454], [9.023, 6.301, 12.402], [0.585, 6.366, 13.892], [1.657, 3.068, 8.219], [7.347, 8.009, 8.142], [1.077, 3.802, 11.208], [9.192, 8.366, 13.97], [6.373, 9.893, 6.424], [4.127, 6.072, 14.572], [2.251, 4.816, 11.874], [10.345, 9.344, 10.777], [0.985, 2.749, 5.205], [1.237, 5.369, 5.331], [8.083, 1.801, 10.172], [6.233, 7.219, 5.95], [6.572, 4.59, 5.89], [0.334, 4.105, 5.902], [9.21, 8.752, 9.8], [0.448, 6.836, 18.772], [2.066, 8.185, 20.619], [0.303, 3.251, 22.434], [3.815, 7.071, 20.905], [5.561, 5.665, 20.42], [1.916, 1.579, 16.852], [1.995, 6.69, 16.527], [7.319, 0.444, 22.371], [7.465, 2.746, 17.098], [3.811, 3.255, 22.432], [0.31, 0.442, 22.376], [3.809, 1.82, 20.907], [7.065, 4.422, 18.069], [0.315, 7.068, 20.912], [8.974, 5.528, 18.176], [7.307, 3.254, 22.43], [3.719, 1.572, 18.776], [9.387, 6.672, 16.69], [9.073, 1.47, 16.779], [8.695, 2.278, 12.696], [9.058, 4.404, 22.007], [6.871, 5.551, 14.33], [5.589, 0.32, 18.366], [2.054, 0.408, 20.422], [8.988, 0.065, 18.308], [3.011, 9.054, 14.023], [5.55, 1.727, 14.476], [2.057, 4.403, 22.007], [1.99, 0.15, 18.284], [5.559, 2.936, 20.612], [2.126, 5.514, 18.27], [3.808, 5.695, 22.373], [0.305, 1.818, 20.905], [3.821, 8.503, 22.434], [0.268, 8.038, 17.147], [1.793, 9.344, 16.663], [5.56, 4.405, 22.001], [7.315, 8.504, 22.432], [5.566, 8.188, 20.61], [8.697, 10.074, 14.839], [0.266, 4.339, 18.452], [9.058, 5.664, 20.426], [3.641, 2.698, 16.971], [5.748, 8.022, 14.205], [9.068, 9.656, 22.003], [9.069, 8.186, 20.618], [3.988, 9.649, 18.001], [9.325, 9.4, 16.57], [7.158, 9.705, 18.154], [0.32, 8.501, 22.439], [5.582, 1.854, 16.902], [5.6, 5.847, 18.318], [0.252, 2.839, 17.101], [7.31, 1.82, 20.901], [5.568, 9.653, 22.002], [7.35, 6.786, 18.822], [7.061, 2.963, 15.148], [5.562, 0.411, 20.42], [7.306, 5.696, 22.379], [7.315, 7.071, 20.906], [3.812, 0.444, 22.375], [2.056, 2.932, 20.622], [9.064, 0.411, 20.415], [2.051, 5.66, 20.424], [7.375, 1.633, 18.814], [4.054, 4.392, 18.024], [3.986, 3.171, 15.033], [9.058, 4.02, 16.548], [0.309, 5.693, 22.384], [2.066, 9.654, 22.007], [1.982, 4.083, 16.685], [9.057, 2.938, 20.614], [6.762, 7.966, 10.718], [6.879, 0.278, 14.877], [0.398, 3.107, 14.781], [0.819, 2.711, 12.337], [4.494, 0.512, 13.014], [8.488, 4.092, 14.016], [5.39, 8.989, 12.134], [0.246, 9.491, 18.646], [3.713, 8.393, 16.12], [2.268, 4.974, 14.622], [10.136, 0.675, 14.114], [0.272, 1.558, 18.75]]}, "run_times": ["melt and quench of 2 cells with the learned potential PET-MAD, 64 runs (156 atoms): 2,173 to 4,870 s each on 4 vCPUs (AMD EPYC, Intel Xeon).", "r²SCAN relaxation, 128 runs (156 atoms): 116 to 802 s each on 16 vCPUs (AMD EPYC, Intel Xeon).", "HSE06 single point, 4 runs (156 atoms): 356 to 681 s each on 16 vCPUs (AMD EPYC, Intel Xeon)."]}